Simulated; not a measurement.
{"what": "The least recoil energy that knocks F off a surface, as in sputtering and in the ion step of plasma atomic layer etching", "surface": "fluorinated α-Al₂O₃(0001), with 5.1 terminal F and 5.1 bridging F per nm²", "kick": "It's given to the F atom, along the outward normal.", "series": "Other records change the material, its ending, the modifier, its coverage, the kicked atoms or the angle.", "method": "Born–Oppenheimer molecular dynamics in plane-wave PAW DFT, with r²SCAN in VASP, a cutoff of 400 eV and no dipole correction. It has Γ alone, Gaussian smearing of 0.08 eV, whose free energy it follows, and the PAW files Al, F and O.", "search": "The kicked atoms are given one common velocity, and the rest start still, at 0 K. Velocity Verlet moves them on VASP's forces, with no thermostat and a time step that keeps each move under about 0.1 Å. As bonds stretch, the electrons are solved again from spin-polarised starts, and a lower state is taken. A trial near the threshold then goes back to about where that state became the lower. The energy that it still gains is added to the outward motion of the kicked atoms and their ligands. A trial ends once the leading atom has turned back, or has come clear, with whatever it carries, by 2.5 Å more than the covalent radii's sum and at least 4 Å, or by 0.8 Å less once it's over the whole slab and pulled by under 0.2 eV/Å. One that does neither in 1.6 ps or 700 steps, or that nears the slab's next image, counts as not leaving. One that is clear counts as leaving if it has energy to spare. That is its kinetic energy along the normal, less the binding that remains and the numerical drift of the total energy, of which a hot molecule, or one with atoms that weren't kicked, is charged only its rise's share. The binding comes from the slab and the fragment calculated apart, each neutral and as it stands. Kicks are tried until one that takes it off and one that doesn't lie within 6%. That assumes that a stronger kick never does less, which can fail where the atom runs into others or can take them with it. Where that seemed likely, a weaker kick was tried too.", "limits": "This is one site and one direction, and counts only the first flight. What leaves is taken to be neutral, and the electrons stay in their lowest state that was found. Their total spin is free to change, which a real flight may be too quick for, and would then cost more. There are no vibrations, which would spread the threshold, and no spin–orbit coupling, which would lower it for a heavy open-shell atom. It isn't the ion energy at which sputtering begins, since an ion passes on only part of its energy, and that has to be turned outwards.", "check_against_measurements": "Three thresholds in r²SCAN were checked against electron-beam damage. A threshold's largest part is the energy to free an atom, which was checked by 24 elements' cohesive energies, without zero-point or spin–orbit terms. In r²SCAN those are a mean of 0.36 eV (6%) off, and the differences between elements 0.51 eV (25%), of which 94% have the right sign. The three thresholds meet the marks that were set beforehand, and those differences miss theirs, of 20%. Neither check has a surface of this sort, so it's unchecked.", "slab": "Al₅₆F₂₈O₇₀, over 137 Å². The slab was cut from the bulk crystal, with 4 Al–O₃–Al layers, of which the lowest is held. Some of the top layer's O were each exchanged for two F, at places that were sought with the learned potential PET-MAD and ranked in r²SCAN+rVV10. Its back has the same ending, which is held too. Its lattice is r²SCAN+rVV10's, from our DFT code. Its free atoms were relaxed in r²SCAN in VASP, to a largest force of 0.04 eV/Å.", "threshold_in_r²SCAN": {"eV": 14.5, "between_eV": [14.21, 14.99], "found": "where the spare energy vanishes, by interpolation", "the_F_leaves_just_above_it_as": "F", "ratio_to_the_frozen_removal_energy": 1.83}, "the_kicked_atoms": {"about": "In r²SCAN, before the kick. Bonds are judged by distance, up to 1.25 times the covalent radii's sum, but none is counted between a compound's cations, and only one for an H on a non-metal. Bader's charges scatter by about 0.1 e between like atoms.", "kicked_mass_Da": 19.0, "depth_of_the_F_under_the_highest_atom_Å": 2.33, "bonds_to_the_rest_Å": {"F–Al": [1.87, 1.89, 2.09]}, "Bader_charges_e": {"the_kicked_F": -0.92, "mean_of_the_atoms_that_hold_it": {"Al": 2.51}}, "the_slab's_gap_on_these_k_points_eV": 6.56}, "frozen_removal_energy": {"about": "The energy to take the kicked atoms far away with every atom frozen, theirs and the slab's, as single points on the r²SCAN structure. The slab and the free atoms are each neutral, and each the lowest that a few starting spins led to. The other methods start from r²SCAN's electronic states, and only rVV10 has long-range dispersion. Nothing relaxes, so it's more than a desorption energy.", "eV": {"r²SCAN": 7.9, "r²SCAN+rVV10": 8.0, "PBEsol": 7.97, "RPBE": 7.12, "HSE06": 7.58}, "the_methods": "agree that it costs energy", "spread_eV": 0.88, "spread_%_of_r²SCAN's": 11.1, "moments_in_r²SCAN_μB": {"free F": 1, "the slab that is left": 1.0}}, "trials_in_r²SCAN": [{"kick_eV": 11.37, "outcome": "the F turned back", "after_fs": 76, "steps_calculated": 46, "highest_rise_Å": 2.89, "drift_of_the_total_energy_%_of_the_kick": 1.5}, {"kick_eV": 14.21, "outcome": "F comes clear, but would fall back", "after_fs": 102, "steps_calculated": 61, "highest_rise_Å": 4.89, "kinetic_energy_along_the_normal_eV": 0.46, "binding_that_remains_eV": 0.69, "spare_eV": -0.34, "gained_by_changes_of_spin_state_eV": 0.01, "drift_of_the_total_energy_%_of_the_kick": 0.8}, {"kick_eV": 14.99, "outcome": "F leaves", "after_fs": 80, "steps_calculated": 59, "highest_rise_Å": 4.85, "kinetic_energy_along_the_normal_eV": 1.25, "binding_that_remains_eV": 0.49, "spare_eV": 0.68, "gained_by_changes_of_spin_state_eV": 0.03, "drift_of_the_total_energy_%_of_the_kick": 0.6}], "the_slowest_flight_that_left": {"about": "In r²SCAN, after the kick of 14.99 eV. The rise, the kinetic energy and the pull are along the normal, for the centre of mass of the kicked atoms with any ligands that hung on them, less any that have broken away. Their moment is that within the PAW spheres, which hold only part of it.", "columns": ["fs", "rise_Å", "kinetic_energy_eV", "the_cell's_potential_energy_eV", "pull_back_eV_per_Å", "moment_μB"], "rows": [[4.41, 0.54, 14.08, 0.92, 3.09, 0.0], [9.07, 1.07, 11.75, 3.12, 5.77, 0.0], [13.39, 1.52, 8.83, 5.34, 6.99, 0.0], [19.45, 2.03, 5.75, 6.29, 4.62, 0.0], [26.44, 2.52, 3.97, 6.74, 2.97, 0.0], [35.99, 3.06, 2.65, 7.97, 1.88, 0.36], [45.65, 3.52, 1.95, 9.21, 1.13, 0.48], [58.72, 4.07, 1.52, 10.27, 0.52, 0.58], [71.16, 4.54, 1.33, 10.6, 0.27, 0.6]], "hardest_pull_eV_per_Å": 7.01, "at_a_rise_of_Å": 1.43, "as_F_comes_clear": {"angle_from_the_normal_deg": 28, "kinetic_energy_of_its_sideways_motion_eV": 0.36, "kinetic_energy_of_the_slab_eV": 2.62, "largest_move_of_an_atom_of_the_slab_Å": 2.59}}, "least_energy_of_a_particle_that_could_give_the_kick": {"about": "By the kinematics of one elastic head-on collision, from the r²SCAN threshold. They hold only for one direct hit from behind the atom, as by an electron that has crossed a thin foil, and aren't thresholds for a plasma's ions.", "an_ion_eV": {"He": 25.2, "Ne": 14.5, "Ar": 16.6, "Kr": 24.0, "Xe": 32.8}, "an_electron_keV": 113.0}, "tests_of_the_method": {"The frozen removal energy in r²SCAN on a shifted 2×2 mesh": {"eV": 7.91, "difference_eV": 0.01, "difference_%": 0.1}}, "structure": {"about": "In Å, with atoms counted from 0.", "cell": [[12.576, 0.0, 0.0], [-6.288, 10.891, 0.0], [0.0, 0.0, 25.1]], "symbols": ["F", "F", "F", "F", "F", "F", "F", "Al", "Al", "Al", "Al", "Al", "Al", "Al", "F", "F", "F", "F", "F", "F", "F", "O", "O", "O", "O", "O", "O", "O", "O", "O", "O", "O", "O", "O", "O", "Al", "Al", "Al", "Al", "Al", "Al", "Al", "Al", "Al", "Al", "Al", "Al", "Al", "Al", "O", "O", "O", "O", "O", "O", "O", "O", "O", "O", "O", "O", "O", "O", "O", "O", "O", "O", "O", "O", "O", "Al", "Al", "Al", "Al", "Al", "Al", "Al", "Al", "Al", "Al", "Al", "Al", "Al", "Al", "O", "O", "O", "O", "O", "O", "O", "O", "O", "O", "O", "O", "O", "O", "O", "O", "O", "O", "O", "O", "O", "Al", "Al", "Al", "Al", "Al", "Al", "Al", "Al", "Al", "Al", "Al", "Al", "Al", "Al", "O", "O", "O", "O", "O", "O", "O", "O", "O", "O", "O", "O", "O", "O", "F", "F", "F", "F", "F", "F", "F", "Al", "Al", "Al", "Al", "Al", "Al", "Al", "F", "F", "F", "F", "F", "F", "F"], "positions": [[6.331, 10.783, 2.0], [-0.848, 4.56, 2.0], [2.74, 7.672, 2.0], [-1.755, 9.225, 2.0], [3.639, 3.002, 2.001], [7.23, 6.113, 2.001], [8.126, 1.446, 2.001], [-1.766, 9.503, 3.603], [0.031, 0.167, 3.603], [3.624, 3.28, 3.603], [-0.867, 4.836, 3.604], [7.217, 6.391, 3.604], [2.726, 7.947, 3.604], [8.114, 1.724, 3.604], [6.639, 9.364, 4.318], [3.046, 6.253, 4.318], [-1.444, 7.808, 4.318], [-0.547, 3.14, 4.318], [7.538, 4.697, 4.318], [3.944, 1.584, 4.319], [8.436, 0.03, 4.319], [9.409, 2.628, 4.357], [1.325, 1.072, 4.357], [-0.472, 10.407, 4.357], [0.427, 5.74, 4.357], [-4.065, 7.296, 4.357], [4.918, 4.184, 4.357], [4.02, 8.852, 4.357], [-3.267, 9.957, 4.384], [-2.368, 5.29, 4.385], [11.106, 0.622, 4.385], [1.225, 8.402, 4.385], [2.123, 3.734, 4.385], [5.716, 6.846, 4.385], [6.614, 2.178, 4.385], [9.102, 4.145, 5.221], [1.017, 2.589, 5.221], [5.508, 1.033, 5.221], [0.118, 7.257, 5.221], [3.712, 10.369, 5.221], [-4.372, 8.813, 5.221], [4.61, 5.701, 5.221], [2.662, 0.47, 5.54], [10.747, 2.026, 5.539], [-2.727, 6.694, 5.54], [5.357, 8.249, 5.54], [1.764, 5.138, 5.539], [0.866, 9.805, 5.541], [6.255, 3.582, 5.54], [9.609, 0.9, 6.466], [-4.763, 10.234, 6.466], [4.22, 7.123, 6.466], [5.118, 2.456, 6.466], [8.711, 5.567, 6.466], [0.627, 4.011, 6.466], [-0.272, 8.679, 6.466], [6.984, 7.889, 6.467], [7.882, 3.222, 6.467], [4.289, 0.11, 6.467], [-0.202, 1.666, 6.466], [-1.101, 6.333, 6.467], [2.493, 9.445, 6.467], [3.391, 4.778, 6.467], [5.916, 5.194, 6.486], [10.407, 3.638, 6.486], [2.323, 2.082, 6.487], [5.017, 9.861, 6.487], [1.424, 6.75, 6.487], [6.814, 0.526, 6.487], [-3.067, 8.305, 6.486], [3.607, 3.122, 7.298], [0.015, 0.01, 7.298], [2.71, 7.789, 7.299], [7.201, 6.233, 7.298], [-1.782, 9.345, 7.298], [-0.884, 4.677, 7.298], [8.099, 1.566, 7.298], [8.969, 4.142, 7.817], [-4.505, 8.81, 7.818], [0.884, 2.587, 7.818], [4.477, 5.698, 7.818], [5.376, 1.031, 7.818], [-0.014, 7.254, 7.818], [3.579, 10.366, 7.818], [5.763, 6.738, 8.629], [-2.322, 5.182, 8.629], [11.152, 0.515, 8.629], [6.661, 2.071, 8.629], [1.271, 8.294, 8.629], [2.17, 3.627, 8.629], [-3.22, 9.85, 8.629], [6.559, 9.475, 8.652], [3.864, 1.696, 8.652], [7.458, 4.807, 8.651], [-0.627, 3.251, 8.652], [-1.525, 7.919, 8.652], [2.966, 6.363, 8.652], [8.356, 0.14, 8.652], [4.695, 4.041, 8.65], [1.102, 0.93, 8.65], [9.186, 2.486, 8.65], [-0.695, 10.265, 8.65], [3.797, 8.709, 8.65], [0.204, 5.597, 8.65], [8.288, 7.153, 8.649], [10.812, 2.126, 9.583], [-2.662, 6.794, 9.582], [2.728, 0.57, 9.583], [5.422, 8.349, 9.583], [0.931, 9.905, 9.583], [6.321, 3.682, 9.583], [1.829, 5.238, 9.583], [12.459, 0.006, 9.889], [2.577, 7.785, 9.89], [7.069, 6.229, 9.89], [-1.914, 9.341, 9.89], [-1.016, 4.673, 9.89], [3.476, 3.118, 9.889], [7.967, 1.562, 9.89], [5.059, 9.758, 10.734], [10.449, 3.535, 10.734], [2.365, 1.979, 10.734], [-3.025, 8.202, 10.734], [5.958, 5.091, 10.734], [6.856, 0.423, 10.734], [1.466, 6.647, 10.734], [-0.42, 1.524, 10.76], [6.766, 7.747, 10.76], [2.274, 9.303, 10.76], [-2.217, 10.859, 10.76], [-1.319, 6.192, 10.76], [3.173, 4.636, 10.759], [7.664, 3.08, 10.76], [8.635, 5.678, 10.8], [0.551, 4.122, 10.801], [9.534, 1.01, 10.8], [5.042, 2.566, 10.801], [-0.348, 8.789, 10.8], [-4.839, 10.345, 10.801], [4.144, 7.234, 10.8], [8.952, 3.986, 11.523], [-4.522, 8.653, 11.524], [3.562, 10.209, 11.523], [5.359, 0.874, 11.523], [0.867, 2.43, 11.524], [-0.031, 7.097, 11.523], [4.46, 5.542, 11.523], [8.935, 4.261, 13.13], [3.546, 10.483, 13.13], [0.851, 2.705, 13.13], [-0.047, 7.372, 13.13], [-4.54, 8.926, 13.131], [5.342, 1.148, 13.13], [4.444, 5.817, 13.13]], "held_atoms": [0, 1, 2, 3, 4, 5, 6, 7, 8, 9, 10, 11, 12, 13, 14, 15, 16, 17, 18, 19, 20, 21, 22, 23, 24, 25, 26, 27, 28, 29, 30, 31, 32, 33, 34, 35, 36, 37, 38, 39, 40, 41], "kicked_atoms": [133], "direction_of_the_kick": [0, 0, 1], "moves_of_over_0.2_Å_by_the_end_of_the_trial_at_14.99_eV": {"O 100": [0.0, 0.11, 0.17], "Al 110": [0.07, 0.04, 0.22], "Al 116": [-0.14, -0.01, 0.18], "Al 118": [0.02, 0.13, 0.17], "O 120": [-0.02, -0.02, 0.32], "O 132": [0.02, -0.03, 0.38], "F 133": [-0.64, 1.6, 4.85], "Al 140": [0.18, -0.85, 0.84], "F 147": [0.5, -2.53, 0.07], "F 151": [-0.01, 0.35, -0.01]}}, "run_times": ["r²SCAN relaxation in VASP (154 atoms): 549 s on 32 vCPUs (AMD EPYC).", "single point in VASP (r²SCAN), 6 runs (153 to 154 atoms): 109 to 1,111 s each on 32 vCPUs (AMD EPYC, Intel Xeon).", "single points of a free atom or molecule in VASP, in several spin states (r²SCAN) (1 atoms): 45 s on 16 vCPUs (AMD EPYC).", "a leg of a r²SCAN trajectory in VASP, 7 runs (154 atoms): 1,534 to 4,961 s each on 32 vCPUs (AMD EPYC, Intel Xeon).", "single points in VASP (r²SCAN, r²SCAN+rVV10, PBEsol, RPBE), 2 runs (153 to 154 atoms): 212 to 421 s each on 32 vCPUs (AMD EPYC).", "single points of a free atom or molecule in VASP, in several spin states (r²SCAN, r²SCAN+rVV10, PBEsol, RPBE) (1 atoms): 59 s on 16 vCPUs (AMD EPYC).", "r²SCAN single point in VASP, with Bader's charges by critic2 (154 atoms): 154 s on 32 vCPUs (AMD EPYC).", "single points in VASP (r²SCAN, HSE06), 2 runs (153 to 154 atoms): 1,091 to 3,986 s each on 32 vCPUs (AMD EPYC, Intel Xeon).", "single points of a free atom or molecule in VASP, in several spin states (r²SCAN, HSE06) (1 atoms): 47 s on 16 vCPUs (AMD EPYC)."]}